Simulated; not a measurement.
{"material": "amorphous B₇₅C₂₀H₅ at 1.956 g/cm³", "family": "covalent amorphous films", "design": {"base": "B", "second": "C", "second_percent": 20, "third": "H", "third_percent": 5, "fourth": null, "fourth_percent": 0, "packing": 76}, "nominal_atomic_percent": {"B": 75.0, "C": 20.0, "H": 5.0}, "method": "Learned potentials (NEPs) cooled 6 melts of about 105 atoms (starting temperature 2700 to 3000 K) at 5.9 to 27 K/ps, at the design's density. Of several coolings of each, the amorphous one of lowest energy was annealed by the learned potential PET-MAD. The amorphous ones were 6 from NEP89. r²SCAN+rVV10 then relaxed each glass's atoms at 0 K. Springs hindered gas molecules from forming while it was hot, and where there is Si they also hinder any O from bonding to C or H. The density is an input. So fast a quench leaves far more dangling bonds than a real film has, and the composition may really crystallise or unmix. VASP then calculated the cells in r²SCAN+rVV10 at one k-point, without spin. A cell counts as relaxed if no force is over 0.15 eV/Å. A learned potential proposes how the ions follow a strain or a field, and directions in which it slides are pinned. That can leave one cell's modulus a fifth too high. The moduli are Voigt's averages, an upper bound. Neighbours are counted within 0.4 Å of the sum of their covalent radii but not across four-membered rings, and their means are over the atoms other than hydrogen. The mean bond length averages each kind of bond's median, and leaves out bonds to hydrogen. The formation energy is from the elements' crystals and molecules, whose runs had their own cutoff and k-meshes, with no correction. The electrons' responses are plain r²SCAN's. The spectrum is of independent electrons on a finer mesh, with the empty bands raised by HSE06's shift. The index is at 633 nm, from ε∞ in a finite field, with that spectrum's dispersion. A defect's absorption can pull a cell's index below √ε∞.", "check_against_measurements": {"summary": "Against measurements on deposited films, at their measured densities, this method's mean error, and its root-mean-square error in a change, were: Young's modulus 15% high and 31% (9 cases, and 4 with no value); index 31% high and 76% (10 cases, and 7 with no value); dielectric constant κ 4% low and 23% (13 cases, and 1 with no value). Over amorphous materials of all sorts, they were 1% high and 2% for 50 bond lengths, and 1% high and 13% for 53 coordination numbers. The index did no better than predicting no change. No formation energy or thermal conductivity was compared.", "properties": {"Young's modulus": {"bar": "missed, with an error in a change of 31%, against a bar of 22% and 143% for predicting no change", "least_change_taken_as_resolved": "37%"}, "dielectric constant κ": {"bar": "missed, with an error in a change of 23%, against a bar of 15% and 40% for predicting no change", "least_change_taken_as_resolved": "27%"}, "mean bond length": {"bar": "missed, with an error in a change of 2.7% among films, against a bar of 2% and 22% for predicting no change", "least_change_taken_as_resolved": "4%"}, "mean coordination number": {"bar": "missed, with an error in a change of 13% (15% among films), against a bar of 10% and 69% for predicting no change", "least_change_taken_as_resolved": "17%"}}, "failed": {"refractive index": "an error in a change of 76%, against a bar of 3.5% and 18% for predicting no change"}}, "density_g_per_cm3": {"mean": 1.956, "standard_error": 0.0, "cells": 6}, "youngs_modulus_gpa": {"mean": 225.166, "standard_error": 6.347, "cells": 6}, "mean_coordination": {"mean": 4.998, "standard_error": 0.045, "cells": 6}, "mean_bond_length_angstrom": {"mean": 1.748, "standard_error": 0.002, "cells": 6}, "formation_energy_ev_per_atom": {"mean": 0.301, "standard_error": 0.008, "cells": 6}, "pressure_gpa": {"mean": -8.236, "standard_error": 0.697, "cells": 6}, "reuss_lower_bound_on_youngs_modulus_gpa": 214.613, "neighbours": {"B": {"B": {"number": 4.263, "median_distance_angstrom": 1.811}, "C": {"number": 0.949, "median_distance_angstrom": 1.621}, "H": {"number": 0.036, "median_distance_angstrom": 1.199}}, "C": {"B": {"number": 3.548, "median_distance_angstrom": 1.621}, "C": {"number": 0.381, "median_distance_angstrom": 1.476}, "H": {"number": 0.135, "median_distance_angstrom": 1.102}}, "H": {"B": {"number": 0.548, "median_distance_angstrom": 1.199}, "C": {"number": 0.548, "median_distance_angstrom": 1.102}}}, "notes_on_the_results": {"remarks": ["Cell 1 gave no response to a field. Its ε∞ was very uneven or far too large, as a level in the gap can make it, and is left out.", "Cell 2 gave no response to a field. Its ε∞ was very uneven or far too large, as a level in the gap can make it, and is left out.", "Cell 3 gave no response to a field. Its ε∞ was very uneven or far too large, as a level in the gap can make it, and is left out.", "Cell 4 gave no response to a field. The electrons didn't reach self-consistency.", "HSE06's highest filled and lowest empty levels at Γ, which may be a defect's, lie 0.53, 1.57, 0.85, 0.70 eV apart in the cells. It puts the six levels on each side of the gap 0.53 eV further apart, on average, than r²SCAN does."]}, "run_times": ["melt and quenches on learned NEPs in LAMMPS, and an anneal on PET-MAD-S 1.6, 6 runs (103 to 107 atoms): 2,875 to 6,368 s each on 4 vCPUs (AMD EPYC, Intel Xeon).", "r²SCAN+rVV10 relaxation in VASP, 6 runs (103 to 107 atoms): 463 to 1,289 s each on 16 vCPUs (AMD EPYC, Intel Xeon).", "r²SCAN response to a field in VASP, 3 runs (103 to 105 atoms): 392 to 1,424 s each on 16 vCPUs (AMD EPYC, Intel Xeon).", "r²SCAN+rVV10 force constants in VASP, 3 runs (103 to 105 atoms): 467 to 809 s each on 16 vCPUs (AMD EPYC, Intel Xeon).", "r²SCAN+rVV10 elastic constants in VASP, 6 runs (103 to 107 atoms): 435 to 1,148 s each on 16 vCPUs (AMD EPYC, Intel Xeon).", "HSE06 levels in VASP, 4 runs (103 to 107 atoms): 46 to 95 s each on 16 vCPUs (AMD EPYC, Intel Xeon).", "r²SCAN optical spectrum in VASP, 4 runs (103 to 107 atoms): 139 to 310 s each on 16 vCPUs (AMD EPYC, Intel Xeon).", "r²SCAN response to a field in VASP, with no result: 3,952 s on 16 vCPUs (AMD EPYC)."]}